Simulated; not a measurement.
{"formula": "V4O7", "space_group": "P-1", "property": "band gap and magnetic moments under pressure", "method": {"name": "r²SCAN+U (U = 1 eV on V), from cells of slightly less and more volume with the shape and atoms relaxed, at 0 K", "program": "dft", "known_error": "In our tests of r²SCAN on nine mostly stiff crystals without moments, the gap's dE/d ln V was on average 1.0 eV from the measured one and its dE/dP 7 meV per GPa, though a soft crystal's error per GPa can be many times that, and those tests say nothing of a magnet's slopes."}, "notes": ["The remaining notes are on the crystal's structure and ground state.", "In our tests on oxides, the gap in r²SCAN with a U missed measured ones by 0.5 eV on average, and was about as often too wide as too narrow.", "r²SCAN+U can choose the wrong magnetic order, or give one to a crystal that really has none."], "caution": "Some of these results are doubtful; see the notes after them.", "structure": {"cell": {"a": 5.553, "b": 6.854, "c": 6.966, "alpha": 63.31, "beta": 71.54, "gamma": 76.48}, "sites": [["V", "2i", 0.193, 0.0972, 0.2565], ["V", "2i", 0.1868, 0.102, 0.7542], ["V", "2i", 0.2754, 0.6319, 0.5925], ["V", "2i", 0.2776, 0.6259, 0.0893], ["O", "2i", 0.03, 0.1689, 0.0155], ["O", "2i", 0.0852, 0.4001, 0.2513], ["O", "2i", 0.1656, 0.7726, 0.302], ["O", "2i", 0.2008, 0.944, 0.5727], ["O", "2i", 0.3576, 0.3294, 0.5929], ["O", "2i", 0.4041, 0.525, 0.8496], ["O", "2i", 0.4528, 0.8902, 0.8708]], "relaxed_in": "r²SCAN+U (U = 1 eV on V)", "starting_structure": "a measured one from the Crystallography Open Database"}, "values": {"gap_slope_with_pressure_meV_per_GPa": -6.9, "gap_slope_with_log_volume_eV": 1.49, "least_direct_gap_slope_with_log_volume_eV": 0.94, "log_moment_slope_with_log_volume": 0.27, "hydrostatic_bulk_modulus_GPa": 216}, "ground_state": {"method": "r²SCAN+U", "program": "dft", "energy_above_hull_meV_per_atom": 0, "band_gap_eV": 0.28, "magnetic_order": "ferromagnetic"}, "notes_on_the_results": {"notes": ["With 1% less and more volume (steps of 0.01 in ln V), and the shape and atoms relaxed, in the same magnetic order, the pressure changes by +2.20 and −2.11 GPa, which is a bulk modulus of 216 GPa. Each 1% of volume changes a by 0.34%, b by 0.36% and c by 0.37%, and the angles too.", "The r²SCAN+U gap changes by −15 meV when squeezed and by +15 meV when stretched, so dE/d ln V is 1.49 eV and dE/dP is −6.9 meV per GPa.", "The least direct gap changes by −9 meV when squeezed and by +10 meV when stretched, so its dE/d ln V is 0.94 eV and its dE/dP is −4.4 meV per GPa.", "The integral of the spin density's size, which is 0.62 μB per atom, changes by −0.26% when squeezed and by +0.27% when stretched, so d ln m/d ln V is 0.27. The net moment doesn't change.", "A slope of under 1 eV in the volume is within the method's error, so even its sign is unsure.", "The remaining notes are on the crystal's structure and ground state.", "Learned potentials relaxed some other structures of this formula and put them higher, and DFT didn't calculate them, so one may still be lower."]}, "run_times": {"this_property": ["r²SCAN+U relaxation in a fixed cell, 9 runs (22 atoms, 175 k-points, spin-polarised): from 2.9 min (1 step) to 15 min (9 steps) on 16 vCPUs, summing to 58 min.", "r²SCAN+U single point with band energies, 3 runs (22 atoms, 175 k-points, bands at 318 k-points, spin-polarised): 2.5 to 3.1 min each on 16 vCPUs, summing to 8.0 min.", "Together these used 18 vCPU-hours."]}}